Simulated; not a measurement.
{"formula": "GeO2", "space_group": "Pbcn", "property": "refractive index and optical absorption", "method": {"name": "r²SCAN by independent particles, moved to HSE06's gap, without excitons, local fields, phonons or spin–orbit coupling", "program": "dft", "known_error": "In our tests on 54 crystals with direct gaps over 1.2 eV, it missed the refractive index measured below the gap by 3% on average, while Abbe numbers were about a quarter too high, and absorption near the edge was often only half the measured."}, "notes": ["The onsets share the error of HSE06's gap. In our tests on 31 oxides and halides of Zn, Cd, Ga, In, Ge, Sn or Sb, HSE06's gap was nearly always narrower than the measured one, by 0.55 eV on average.", "The remaining notes are on the crystal's structure and ground state.", "The gap in r²SCAN is typically 20 to 30% too narrow, by our tests."], "structure": {"cell": {"a": 4.311, "b": 5.326, "c": 4.771}, "sites": [["Ge", "4c", 0, 0.1578, 0.25], ["O", "8d", 0.2319, 0.1133, 0.5793]], "relaxed_in": "r²SCAN", "starting_structure": "a calculated one from the Materials Project"}, "values": {"refractive_index_at_long_wavelengths": 1.94, "electronic_permittivity": 3.76, "refractive_index_at_589_nm": 1.97, "refractive_index_at_589_nm_by_polarisation": {"along a": 1.95, "along b": 1.96, "along c": 1.98}, "birefringence_at_long_wavelengths": 0.04, "birefringence_at_589_nm": 0.038, "abbe_number": 48, "onset_of_direct_absorption_at_1_per_μm_eV": 4.11, "onset_above_band_gap_eV": 0.13, "onset_of_direct_absorption_at_10_per_μm_eV": 6.35, "direct_absorption_at_589_nm_per_μm": 0, "efficiency_of_an_ideal_solar_cell_0.5_μm_thick_by_direct_absorption_percent": 0.0}, "measured": ["Measured on GeO2 (P42/mnm): electronic permittivity 4.4 (along c).", "Measured on GeO2 (P42/mnm): electronic permittivity 4.1 (in the basal plane).", "Measured on GeO2 (quartz, P3121): refractive index 1.735.", "Measured on GeO2 (P3221): refractive index 1.695 (single crystal, at 589 nm, in the basal plane, polarizing microscope).", "Measured on GeO2 (P3121): refractive index 1.735 (at 589 nm, along c, polarizing microscope).", "Measured on GeO2 (amorphous): refractive index 1.607 (at 589 nm).", "Measured on GeO2 (α-quartz type, P3121): refractive index 1.735 (along c).", "Measured on GeO2 (amorphous): refractive index 1.6 (glass).", "Measured on GeO2 (hexagonal, P3121): size of the birefringence 0.04."], "ground_state": {"method": "r²SCAN", "program": "dft", "energy_above_hull_meV_per_atom": 36, "magnetic_order": "none"}, "notes_on_the_results": {"notes": ["Every transition is moved up by 1.17 eV, which makes the least direct gap 3.98 eV, as in HSE06. That is also its band gap.", "The transition across r²SCAN's least direct gap, at Γ, is allowed: its Kane energy 2|p|²/m is 1.8 eV, as a mean over polarisations (5.3 along a, 0.00 along b and 0.00 along c).", "Some polarisation reaches 1 per μm at 4.00 eV, and at 4.67 eV all of them do, a spread of 0.67 eV. By axis, it is first reached at 4.00 eV along a, 4.67 eV along b and 4.18 eV along c.", "Up to 11 eV, the mean ε₂, smoothed, has peaks of 3.2 at 9.1 eV and 3.4 at 10.0 eV.", "The remaining notes are on the crystal's structure and ground state.", "The crystal lies 36 meV per atom above another structure of this formula, one from the Materials Project in space group P4_2/mnm."]}, "run_times": {"this_property": ["HSE06 single point (12 atoms, 108 k-points): 23 s on 16 vCPUs (Intel Xeon).", "r²SCAN single point with independent-particle optics, 2 runs (12 atoms, 160 k-points): 10 s (1 k-point for the optics, 18 empty bands) and 2.0 min (29 empty bands) on 4 vCPUs (AMD EPYC).", "Together these used 15 vCPU-minutes."]}}